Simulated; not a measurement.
{"formula": "BeZrTe", "space_group": "Cmmm", "property": "plasma frequency and Fermi velocity", "method": {"name": "r²SCAN+rVV10", "program": "The DFT code and BoltzTraP2 26.3.1", "known_error": "In our tests on 28 metals, its plasma frequencies missed the measured ones by 13% in the median and were mostly too high, most of all in the magnets Fe and FeSn, at 1.7 and 2.6 times the measured."}, "notes": ["BoltzTraP2 interpolated the bands from 1770 irreducible k-points. The sums over the Fermi surface are at 300 K, without spin–orbit coupling. The plasma frequency is Drude's, unscreened. All electrons are taken to have one mean free path λ, which isn't calculated. Correlations that make electrons heavier are left out."], "caution": "The crystal's structure or ground state is in some doubt; see the notes after the results.", "values": {"plasma_frequency_eV": 3.04, "rms_fermi_velocity_1e5_m_per_s": 5.48, "resistivity_times_mean_free_path_1e-16_ohm_m2": 30.5, "lowest_plasma_frequency_eV": 1.09, "highest_plasma_frequency_eV": 3.87, "resistivity_times_mean_free_path_along_best_axis_1e-16_ohm_m2": 19.8, "resistivity_times_mean_free_path_along_worst_axis_1e-16_ohm_m2": 207}, "structure": {"cell": {"a": 3.73, "b": 19.313, "c": 3.72}, "sites": [["Be", "4i", 0, 0.2243, 0], ["Zr", "4j", 0, 0.3223, 0.5], ["Te", "4i", 0, 0.1004, 0]], "relaxed_in": "r²SCAN+rVV10", "starting_structure": "a calculated one from the Alexandria database"}, "ground_state": {"method": "r²SCAN+rVV10", "program": "dft", "energy_above_hull_meV_per_atom": 37, "magnetic_order": "none"}, "notes_on_the_results": {"notes": ["The plasma frequency is 3.87 eV along a, 3.40 along c and 1.09 along b, with a root mean square of 3.04. On their own k-mesh, these sums have 0.26 states per eV and atom at the Fermi level.", "The resistivity times λ is 19.8 × 10⁻¹⁶ Ω m² along a, 23.2 along c and 207 along b, with a harmonic mean of 30.5.", "The remaining notes are on the crystal's structure and ground state.", "Another structure of this formula, one built by analogy with a form of BeHfTe, in space group Cmcm, lies 27 meV per atom below the crystal."]}, "run_times": {"this_property": ["r²SCAN+rVV10 single point with band energies (6 atoms, 324 k-points, bands at 108 k-points): 22 s on 4 vCPUs (Intel Xeon).", "r²SCAN+rVV10 single point with band energies, 6 runs (6 atoms, 324 k-points): from 8 s (bands at 272 k-points) to 19 s (bands at 1,770 k-points) on 16 vCPUs (Intel Xeon), summing to 77 s.", "BoltzTraP2, band interpolation and Boltzmann transport, 4 runs (6 atoms): from 5 s (2 bands, 108 irreducible k-points) to 25 s (3 bands, 1,770 irreducible k-points) on 4 vCPUs (Intel Xeon), summing to 43 s.", "Together these used 25 vCPU-minutes."]}}